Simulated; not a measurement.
{"formula": "OsP4", "space_group": "P2_1/c", "property": "phonon spectrum", "method": {"name": "harmonic phonons by finite displacements in r²SCAN", "program": "The DFT code for the forces and phonopy 4.13 for the interpolation, with our own scripts for the force constants and sums", "known_error": "In our tests of r²SCAN on insulators without moments, the highest optical frequency at Γ, without any longitudinal shift, was typically 1.3% from the measured one (91 crystals) and the entropy at 298 K 1.2% (62), with nine in ten within about 6 and 4%, but one soft polar mode was 30% too low."}, "notes": ["The force constants are from frozen waves at 8 distinct wavevectors, on a superlattice that is at least 9 Å across.", "The LO–TO splitting is from Born charges and ε∞ found by perturbation theory with r²SCAN.", "On a superlattice under 10 Å across the displacements may be off by 5% or more, since it has few of the long waves on which they rest.", "The sums over the modes are given whether or not the crystal survives to each temperature, and leave out anharmonicity and thermal expansion.", "An instability between the calculated wavevectors could be missed, as could a weak one to a uniform strain.", "The Debye temperature is that of a Debye spectrum with the same mean frequency, and can lie far from the usual one, which rests on the sound waves.", "The dispersion's lines are in the reciprocal axes of the conventional cell, and run from Γ up to the wave that doubles the primitive cell. A point with * is interpolated, which is least sure for the lowest branches, and can make a real mode imaginary. At ζ = 0 the longitudinal modes have their shift for that direction. On a superlattice under 10 Å across, a low mode with * can be off by half or more, as one was in our test of HfVGe.", "Wavevectors q are in the reciprocal axes of the conventional cell.", "The values leave out spin–orbit coupling."], "caution": "The crystal's structure or ground state is in some doubt; see the notes after the results.", "values": {"has_imaginary_modes": false, "highest_frequency_cm-1": 534, "optical_frequencies_at_gamma_cm-1": [141, 149, 175, 206, 220, 235, 247, 248, 254, 291, 309, 313, 313, 360, 370, 374, 386, 389, 461, 463, 493, 496, 499, 509, 514, 523, 532], "frequencies_at_zone_boundary_cm-1": {"q = (0, 0, 1/2)": [94, 94, 113, 113, 138, 138, 206, 206, 242, 242, 271, 271, 276, 276, 327, 327, 362, 362, 380, 380, 414, 414, 487, 487, 497, 497, 521, 521, 526, 526], "q = (1/2, 0, 0)": [108, 122, 147, 151, 169, 174, 188, 201, 247, 267, 276, 282, 287, 293, 309, 311, 351, 365, 379, 383, 394, 432, 472, 472, 492, 500, 516, 524, 529, 531], "q = (1/2, 1/2, 1/2)": [112, 112, 144, 144, 160, 160, 212, 212, 233, 233, 242, 242, 287, 287, 311, 311, 362, 362, 393, 393, 433, 433, 483, 483, 509, 509, 517, 517, 529, 529], "q = (0, 1/2, 1/2)": [117, 117, 145, 145, 175, 175, 203, 203, 240, 240, 290, 290, 291, 291, 311, 311, 357, 357, 386, 386, 401, 401, 472, 472, 497, 497, 519, 519, 534, 534], "q = (1/2, 0, 1/2)": [122, 122, 142, 142, 158, 158, 222, 222, 242, 242, 278, 278, 286, 286, 312, 312, 374, 374, 381, 381, 408, 408, 470, 470, 499, 499, 516, 516, 529, 529], "q = (0, 1/2, 0)": [123, 123, 143, 143, 160, 160, 225, 225, 247, 247, 276, 276, 282, 282, 311, 311, 365, 365, 385, 385, 399, 399, 465, 465, 501, 501, 518, 518, 533, 533], "q = (1/2, 1/2, 0)": [131, 131, 147, 147, 154, 154, 217, 217, 228, 228, 238, 238, 272, 272, 317, 317, 369, 369, 394, 394, 432, 432, 483, 483, 504, 504, 516, 516, 529, 529]}, "dispersion_cm-1": {"(ζ, 0, 0)": {"ζ = 0": [0, 0, 0, 141, 150, 175, 205, 220, 247, 248, 254, 255, 309, 309, 313, 313, 360, 371, 374, 386, 389, 461, 463, 493, 497, 499, 509, 514, 523, 532], "ζ = 1/4*": [77, 78, 112, 143, 154, 174, 210, 218, 236, 250, 260, 266, 296, 302, 309, 321, 355, 367, 382, 386, 387, 448, 469, 482, 496, 504, 505, 523, 524, 531], "ζ = 1/2": [108, 122, 147, 151, 169, 174, 188, 201, 247, 267, 276, 282, 287, 293, 309, 311, 351, 365, 379, 383, 394, 432, 472, 472, 492, 500, 516, 524, 529, 531]}, "(0, ζ, 0)": {"ζ = 0": [0, 0, 0, 145, 149, 176, 216, 220, 235, 247, 248, 265, 291, 309, 313, 314, 368, 370, 374, 386, 389, 461, 463, 493, 496, 499, 509, 514, 523, 532], "ζ = 1/4*": [74, 83, 104, 149, 154, 171, 225, 229, 238, 249, 258, 262, 279, 294, 310, 319, 368, 368, 375, 382, 392, 443, 461, 484, 496, 501, 513, 514, 530, 532], "ζ = 1/2": [123, 123, 143, 143, 160, 160, 225, 225, 247, 247, 276, 276, 282, 282, 311, 311, 365, 365, 385, 385, 399, 399, 465, 465, 501, 501, 518, 518, 533, 533]}, "(0, 0, ζ)": {"ζ = 0": [0, 0, 0, 141, 149, 175, 205, 220, 235, 248, 255, 264, 291, 309, 313, 313, 360, 374, 379, 386, 389, 461, 463, 493, 499, 499, 509, 514, 523, 532], "ζ = 1/4*": [54, 55, 79, 135, 137, 168, 199, 220, 233, 250, 258, 267, 283, 291, 320, 325, 360, 368, 378, 383, 397, 438, 478, 494, 495, 499, 513, 519, 523, 531], "ζ = 1/2": [94, 94, 113, 113, 138, 138, 206, 206, 242, 242, 271, 271, 276, 276, 327, 327, 362, 362, 380, 380, 414, 414, 487, 487, 497, 497, 521, 521, 526, 526]}}, "density_of_states": {"bin_width_cm-1": 40, "percent_of_modes": [0, 1, 5, 10, 4, 10, 11, 11, 3, 13, 5, 5, 15, 8]}, "mean_frequency_cm-1": 327, "mean_frequency_by_element_cm-1": {"Os": 159, "P": 369}, "debye_temperature_of_the_mean_frequency_K": 628, "widest_gap_cm-1": 23, "branch_groups": [{"branches": 6, "range_cm-1": [0, 176], "kinetic_energy_percent": {"Os": 84, "P": 16}}, {"branches": 10, "range_cm-1": [188, 328], "kinetic_energy_percent": {"P": 93}}, {"branches": 14, "range_cm-1": [351, 534], "kinetic_energy_percent": {"P": 99}}], "zero_point_energy_meV_per_atom": 60.9, "vibrational_free_energy_meV_per_atom": {"50 K": 61, "100 K": 60, "200 K": 52, "298 K": 36, "600 K": -50, "1000 K": -220}, "vibrational_entropy_J_per_K_mol_atoms": {"50 K": 0.7, "100 K": 3.8, "200 K": 11.8, "298 K": 19.0, "600 K": 34.5, "1000 K": 46.7}, "isochoric_heat_capacity_J_per_K_mol_atoms": {"50 K": 2.1, "100 K": 7.4, "200 K": 16.0, "298 K": 20.0, "600 K": 23.5, "1000 K": 24.4}, "isochoric_specific_heat_at_298_K_J_per_g_K": 0.318, "mean_on_site_force_constant_N_per_m": {"Os": 329, "P": 274}, "rms_displacement_along_one_axis_at_298_K_Å": {"Os": 0.048, "P": 0.058}, "rms_displacement_along_one_axis_at_0_K_Å": {"Os": 0.025, "P": 0.041}, "rms_displacement_by_axis_at_298_K_Å": {"Os": {"a": 0.049, "b": 0.049, "c": 0.046}, "P": {"a": 0.058, "b": 0.058, "c": 0.058}}}, "structure": {"cell": {"a": 4.708, "b": 4.694, "c": 7.122, "beta": 99.64}, "sites": [["Os", "2a", 0, 0, 0], ["P", "4e", 0.2162, 0.19, 0.7486], ["P", "4e", 0.378, 0.6516, 0.0891]], "relaxed_in": "r²SCAN", "starting_structure": "a calculated one from the Materials Project"}, "ground_state": {"method": "r²SCAN", "program": "dft", "energy_above_hull_meV_per_atom": 17, "magnetic_order": "none"}, "notes_on_the_results": {"notes": ["The optical frequencies at Γ are without the shift of the longitudinal modes, which takes none above the highest.", "The zone's boundary is listed only where a wave doubles the cell. The softest mode there has 64% of its kinetic energy on Os and 36% on P.", "The remaining notes are on the crystal's structure and ground state.", "The crystal lies 17 meV per atom above another structure of this formula, one from the Materials Project in space group P-1.", "At its size, the gap in r²SCAN is typically 20 to 40% too narrow, by our tests, and can be under half the real one."]}, "run_times": {"this_property": ["r²SCAN single point (10 atoms, 384 k-points): 19 s on 4 vCPUs (AMD EPYC).", "r²SCAN single point, 77 runs: from 11 s (10 atoms, 384 k-points) to 31 s (20 atoms, 192 k-points) on 16 vCPUs (AMD EPYC), summing to 27 min.", "r²SCAN DFPT permittivity and Born charges with their ground state (10 atoms, 160 k-points, further k-points of its own for the field's response): 23 s on 16 vCPUs (AMD EPYC).", "phonopy, phonon spectrum and thermal properties from given force constants (10 atoms): 4 s on 4 vCPUs (AMD EPYC).", "phonopy, phonon density of states from given force constants (10 atoms): 2 s on 4 vCPUs (AMD EPYC).", "phonopy, phonon dispersion from given force constants (10 atoms): 2 s on 4 vCPUs (AMD EPYC).", "Together these used 7.2 vCPU-hours."]}}